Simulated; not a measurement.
{"step": "Mo(NH2)Br3* + H* → Mo(NH2)Br2* + HBr*", "face": "β-Mo₂N(001)", "about": "Part of a network of reactions for the thermal atomic layer deposition of Mo2N on itself. The slab was cut from the crystal at rev-vdW-DF2's lattice (a = 4.244, c = 7.987 Å), and is 10.3 Å thick, with its lowest 67% of atoms held and Mo and N outermost. In rev-vdW-DF2 it had the lowest surface energy of 12 endings with the film's own formula, of 8 low-index faces that aren't polar, each in its smallest cell. In rev-vdW-DF2's tests of this slab with Cl, CO and an adatom, a finer k-mesh than the energies' moved an energy of adsorption by up to 0.03 eV (1.3%), a wider cell (where the site was the same) by 0.01 eV (0.4%), and more held layers by 0.01 eV (0.6%), where the percentages are of those energies' mean size. In rev-vdW-DF2 3.5% of the bulk crystal's phonon modes are imaginary, down to 125i cm⁻¹, so it may distort, though this slab didn't. By that functional's static energies this ending would take up more N wherever the film is stable, so a lone fragment here binds to a face that would probably be partly covered. Vibrations are taken on a rigid slab, so by the reduced mass the stretch of a bond to one of its N, other than H's, can be a quarter or more too low. The film is taken to be this form of the crystal, though it may grow in another, or be amorphous.", "method": "Plane-wave PAW DFT in our DFT code. rev-vdW-DF2 made the structures and vibrations, from starts that learned potentials proposed, and r²SCAN+rVV10, optB88-vdW and RPBE are single points on those structures. optB88-vdW is close kin to rev-vdW-DF2, so their agreement shows little, and RPBE has no dispersion, so it binds large fragments too weakly. A star marks what is adsorbed. Each fragment is alone in its cell on a clean face, where a film that grows is crowded and rough. Energies are electronic, with no zero-point energy unless they say so. The slab is Mo72N36, with its lowest 72 atoms held, in a cell of 1.08 nm² by 25 Å, with a dipole correction. Its k-mesh is 2×2 shifted for structures and 3×3 shifted for energies, which are extrapolated from a Gaussian smearing of 0.2 eV. Each energy had a search for lower electronic states. rev-vdW-DF2's also tested for a magnet, and the other methods have spin only where it found one. Wavenumbers are with the slab held still, so by the reduced mass the stretch of a bond to one of its atoms is too low, by up to about half where that atom is much the lighter. Reactants and products are each at their lowest found, and apart, from runs that aren't among those timed here. Atoms count as bonded within 1.22 times the sum of their covalent radii plus 0.1 Å, and hollows of different stacking aren't told apart.", "search": "The learned potential PET-MAD began 36 scans and 80 guesses with the bonds half made, and refined the lowest. Another learned potential climbed from 32 copies of the lowest tops. DFT tried 1 of the lowest paths, and a lower one may exist. Moves between sites and conformers are taken to be faster than the step. One calculator jumped between all these structures, which is the likely cause of any warning on its trajectory's energy.", "known_errors": ["Against 15 barriers of small molecules on Ru, Rh, Ir and NiAl, derived from measurements (three are those of functionals that match molecular beams, one of them RPBE), the mean absolute error was 0.41 eV (46% of the mean size) in rev-vdW-DF2, 0.50 (55%) in r²SCAN+rVV10, 0.35 (39%) in optB88-vdW and 0.16 (18%) in RPBE. On average rev-vdW-DF2 put the 7 from the gas 0.56 eV (77%) too low, the 5 splittings on the surface 0.29 eV (31%) too low and the 3 recombinations 0.28 eV (22%) too high. In rev-vdW-DF2, 29 differences between them of over 0.2 eV (0.87 on average) were 58% off, and 86% had the right sign. So rev-vdW-DF2 missed our pass mark (0.2 eV and 25%, with differences under 50% off and 85% right in sign). RPBE met it. Trends between faces are barely tested. No measured case had a halogen, a precursor or a large ligand, or was on Mo or a silicide.", "In all 26 whole reactions that were checked against tabulated enthalpies (of metal halides, carbonyls and RuO₄), all four methods put the way from the gaseous precursor to the film too far uphill, by a mean 1.6 to 1.9 eV a molecule (47% to 57% of the mean size). Their spread doesn't show this error, and how it's shared among the steps is unknown.", "A random 162 steps were searched again on PET-MAD alone, about three times as hard and from another seed. In rev-vdW-DF2 its top was over 0.1 eV lower (about 14% of a typical barrier) in 24, and that much higher in 11. Only 10 of the lower ones were converged saddles that lead to the products, and those were at most 0.5 eV lower.", "As a test of the program alone, VASP made r²SCAN+rVV10 single points on the same structures for 1099 steps of smaller fragments without spin. Its barriers differed from our DFT code's by a mean 0.004 eV (0.6% of their mean size), and by at most 0.03."], "outcome": "On the lowest proposed path DFT couldn't converge this step's saddle, so the barrier is only an estimate, which may be too high or too low. The top is no stationary point: DFT relaxed it with its reacting coordinates held where PET-MAD's path was highest, and with springs on any other bond within the adsorbate that was about to part. ", "reaction_energy_eV": {"rev-vdW-DF2": 2.23, "r²SCAN+rVV10": 2.57, "optB88-vdW": 2.14, "RPBE": 2.2, "range": "0.43 eV, 19% of their mean size (0.43 eV without RPBE)", "signs": "agree"}, "in_rev-vdW-DF2": {"apart": {"Mo(NH2)Br3*": "Mo to 4 Mo; Br to 1 Mo (×3); N to 1 Mo", "H*": "H to 4 Mo", "Mo(NH2)Br2*": "Mo to 3 Mo and 1 N; Br to 2 Mo; Br to 1 Mo; N to 1 Mo", "HBr*": "Br to 1 Mo"}, "at_the_top": {"bonds_to_the_slab_Å": {"Mo1–Mo(s)": [2.58, 2.75, 2.76, 2.97], "Br2–Mo(s)": [2.72], "Br3–Mo(s)": [2.65], "Br4–Mo(s)": [2.62], "N5–Mo(s)": [2.14], "H8–N(s)": [1.13]}, "own_bonds_Å": {"Mo1–Br2": 2.58, "Mo1–Br3": 2.64, "Mo1–N5": 2.08, "N5–H6": 1.03, "N5–H7": 1.03, "Br4–H8": 1.75}, "bader_charge_e": -0.76, "bader_charges_e": {"Mo1": 0.81, "Br2": -0.51, "Br3": -0.51, "Br4": -0.52, "N5": -1.14, "H6": 0.36, "H7": 0.36, "H8": 0.39}, "work_function_eV": {"clean": 4.15, "with_it": 4.47}, "d_band_centre_of_the_bonded_atoms_when_clean_eV": -0.31, "largest_move_of_a_slab_atom_Å": 0.68, "wavenumbers_cm-1": "51i 61 65 68 91 91 107 126 148 159 183 221 250 402 522 678 748 776 861 1139 1492 1888 3299 3391"}}, "doubts": ["Some of these results are doubtful; see the notes after them."], "notes_on_the_results": {"doubts": ["Mo(NH2)Br3* has a moment in r²SCAN+rVV10 that differs from rev-vdW-DF2's by over 2 μB, so that energy may include the slab's own magnetism."]}, "run_times": ["a search for a fragment's poses with the learned potential PET-MAD (115 atoms): 1,118 s on 16 vCPUs (Intel Xeon).", "a search for a step's saddles with the learned potential PET-MAD (116 atoms): 5,015 s on 16 vCPUs (AMD EPYC).", "rev-vdW-DF2 search for a saddle and its ends in our DFT code, with the learned potential PET-MAD choosing the steps, 2 runs (116 atoms): 1,661 to 15,779 s each on 16 vCPUs (Intel Xeon).", "rev-vdW-DF2 relaxation of a slab in our DFT code (108 atoms): 56 s on 16 vCPUs (AMD EPYC).", "rev-vdW-DF2 single point on a slab in our DFT code, with a search for lower electronic states, 2 runs (108 atoms): 35 to 473 s each on 16 vCPUs (AMD EPYC, Intel Xeon).", "r²SCAN+rVV10 single point on a slab in our DFT code, with a search for lower electronic states, 2 runs (108 to 116 atoms): 278 to 332 s each on 16 vCPUs (Intel Xeon).", "optB88-vdW single point on a slab in our DFT code, with a search for lower electronic states, 2 runs (108 to 116 atoms): 156 to 247 s each on 16 vCPUs (Intel Xeon).", "RPBE single point on a slab in our DFT code, with a search for lower electronic states, 2 runs (108 to 116 atoms): 78 to 180 s each on 16 vCPUs (Intel Xeon).", "searches for saddles and their ends with a learned potential, and not DFT (116 atoms): 32 s on one shared H100.", "rev-vdW-DF2 single point on a slab in our DFT code, with a search for lower electronic states (116 atoms): 242 s on 32 vCPUs (AMD EPYC).", "rev-vdW-DF2 force constants of an adsorbate by finite differences in our DFT code, 2 runs (116 atoms): 915 to 973 s each on 16 vCPUs (AMD EPYC, Intel Xeon)."]}